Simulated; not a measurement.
{"material": "amorphous Ga₇₁Al₂₁Zn₈ oxide", "family": "amorphous oxide semiconductors", "design": {"base": "Ga", "second": "Al", "second_percent": 21, "third": "Zn", "third_percent": 8, "fourth": null, "fourth_percent": 0}, "nominal_atomic_percent": {"Al": 8.54, "Ga": 28.86, "O": 59.35, "Zn": 3.25}, "method": "One cell of this glass, which learned potentials quenched from the melt and DFT then relaxed. One cell's values scatter about the glass's. Springs kept the hot anions from pairing. So fast a quench leaves more disorder than a real glass has, and the composition may really crystallise or unmix. VASP then calculated the cells in r²SCAN+rVV10 at one k-point, without spin. A cell counts as relaxed if no force is over 0.15 eV/Å. A learned potential proposes how the ions follow a strain or a field, and directions in which it slides are pinned. That can leave one cell's modulus a fifth too high. The moduli are Voigt's averages, an upper bound. Neighbours are counted within 1.32 times the cation's usual distance to its three nearest anions, and their means are over the cations. The mean bond length averages each kind of bond's median. The formation energy is from the elements' crystals and molecules, whose runs had their own cutoff and k-meshes, with no correction. The electrons' responses are plain r²SCAN's. The spectrum is of independent electrons on a finer mesh, with the empty bands raised by HSE06's shift. Tauc's line is fitted where α is 30,000 to 200,000 per cm, and no gap is given where it ends well below the cells' lowest transitions. The index is at 633 nm, from ε∞ in a finite field, with that spectrum's dispersion.", "check_against_measurements": {"summary": "Against measurements on dense films and bulk glasses of oxides and oxynitrides, this method's mean error, and its root-mean-square error in a change, were: density 1% low and 5% (45 cases); Young's modulus 18% low and 21% (29 cases); index 1% high and 3% (34 cases); dielectric constant κ 3% low and 37% (76 cases); Tauc gap 13% low and 23% (31 cases, and 1 with no value). Over amorphous materials of all sorts, they were 1% high and 2% for 50 bond lengths, and 1% high and 13% for 53 coordination numbers. No formation energy or thermal conductivity was compared.", "properties": {"density": {"bar": "met", "least_change_taken_as_resolved": "12%"}, "Young's modulus": {"bar": "missed, with an error in a change of 21% (23% among films), against a bar of 11% and 64% for predicting no change", "least_change_taken_as_resolved": "26%"}, "refractive index": {"bar": "missed, with an error in a change of 4.1% among films, against a bar of 3.5% and 19% for predicting no change", "least_change_taken_as_resolved": "7%"}, "dielectric constant κ": {"bar": "missed, with an error in a change of 37% (45% among films), against a bar of 15% and 90% for predicting no change", "least_change_taken_as_resolved": "57%"}, "mean bond length": {"bar": "missed, with an error in a change of 2.7% among films, against a bar of 2% and 22% for predicting no change", "least_change_taken_as_resolved": "4%"}, "mean coordination number": {"bar": "missed, with an error in a change of 13% (15% among films), against a bar of 10% and 69% for predicting no change", "least_change_taken_as_resolved": "17%"}}}, "atoms_in_the_cell": {"Al": 8, "Ga": 28, "O": 58, "Zn": 4}, "density_g_per_cm3": 4.807, "youngs_modulus_gpa": 123.675, "mean_coordination": 4.475, "mean_bond_length_angstrom": 1.879, "formation_energy_ev_per_atom": -2.226, "static_dielectric_constant": 10.681, "refractive_index": 1.845, "bulk_modulus_gpa": 109.433, "shear_modulus_gpa": 47.145, "electronic_dielectric_constant": 3.311, "hse06_gap_between_levels_at_gamma_ev": 3.436, "failures": [], "structure_from_the_learned_potential": {"cubic_cell_side_angstrom": 10.515, "positions_angstrom": {"Al": [[0.478, 0.5, 0.294], [10.243, 9.705, 8.45], [2.196, 7.806, 7.802], [1.76, 6.022, 10.365], [4.619, 9.205, 9.333], [2.15, 6.14, 2.777], [10.147, 4.593, 3.221], [3.918, 1.859, 0.182]], "Ga": [[2.752, 0.532, 8.456], [3.594, 3.376, 3.399], [10.375, 3.607, 6.145], [4.536, 6.061, 8.429], [2.776, 5.373, 5.855], [8.934, 9.522, 5.648], [5.753, 6.172, 5.497], [6.646, 1.91, 2.124], [2.139, 0.555, 2.747], [4.486, 5.352, 1.079], [6.627, 3.048, 5.279], [8.044, 9.651, 2.437], [6.223, 1.274, 8.269], [4.011, 1.42, 5.527], [7.057, 5.057, 2.641], [6.49, 7.486, 0.251], [9.581, 7.103, 9.001], [6.934, 8.352, 7.684], [8.084, 5.062, 7.407], [4.92, 9.776, 1.778], [9.2, 2.606, 9.13], [0.936, 0.718, 5.793], [0.184, 8.883, 3.425], [7.961, 10.475, 10.286], [1.705, 3.427, 8.475], [5.747, 9.239, 4.811], [6.49, 3.797, 10.095], [0.898, 3.222, 1.111]], "O": [[9.852, 8.105, 5.023], [10.447, 4.98, 4.906], [2.948, 6.322, 1.177], [4.27, 10.154, 5.276], [8.042, 6.641, 10.173], [10.24, 2.968, 2.584], [7.132, 9.221, 6.031], [7.949, 4.026, 9.027], [9.719, 5.853, 7.607], [4.015, 3.669, 1.625], [5.575, 2.267, 9.733], [6.436, 4.902, 4.372], [6.283, 9.559, 3.096], [7.206, 9.12, 0.72], [5.546, 7.584, 8.766], [3.04, 5.124, 3.997], [8.006, 0.841, 1.472], [3.315, 9.115, 8.083], [8.79, 5.481, 2.586], [6.115, 9.958, 8.612], [1.789, 4.141, 6.752], [10.24, 2.152, 0.047], [1.606, 7.606, 3.443], [8.653, 8.591, 8.233], [10.064, 10.44, 6.823], [9.302, 8.332, 2.331], [1.462, 4.305, 10.116], [4.782, 2.932, 4.729], [0.573, 8.174, 8.201], [3.883, 0.206, 9.939], [4.895, 7.599, 4.825], [6.833, 3.644, 1.394], [9.685, 9.943, 10.153], [5.972, 6.268, 1.7], [2.176, 1.754, 1.079], [8.166, 3.657, 6.248], [0.221, 6.799, 10.443], [4.469, 5.408, 6.708], [5.78, 1.825, 6.612], [4.816, 8.462, 0.446], [3.358, 9.687, 2.658], [2.662, 1.891, 3.926], [0.617, 10.376, 1.955], [2.089, 7.049, 6.204], [5.142, 5.07, 9.851], [2.769, 6.487, 8.908], [8.945, 10.356, 3.981], [10.484, 2.944, 7.906], [10.468, 2.094, 5.168], [1.1, 0.23, 9.117], [7.37, 2.279, 3.775], [3.048, 2.374, 9.061], [8.001, 1.224, 8.906], [5.044, 1.16, 1.589], [0.963, 5.032, 2.136], [1.364, 10.059, 4.45], [6.981, 6.466, 6.887], [2.513, 1.167, 6.694]], "Zn": [[0.056, 6.686, 5.973], [9.302, 1.689, 3.619], [2.979, 8.743, 4.417], [9.304, 6.801, 1.239]]}}, "structure_relaxed_by_dft": {"cubic_cell_side_angstrom": 10.506, "positions_angstrom": {"Al": [[0.482, 0.501, 0.306], [10.243, 9.706, 8.452], [2.206, 7.808, 7.785], [1.766, 6.018, 10.342], [4.614, 9.199, 9.338], [2.145, 6.142, 2.759], [10.151, 4.587, 3.216], [3.914, 1.869, 0.207]], "Ga": [[2.764, 0.541, 8.465], [3.583, 3.364, 3.369], [10.35, 3.614, 6.141], [4.539, 6.056, 8.41], [2.79, 5.371, 5.821], [8.919, 9.527, 5.66], [5.758, 6.177, 5.49], [6.629, 1.901, 2.134], [2.129, 0.53, 2.763], [4.483, 5.342, 1.077], [6.623, 3.048, 5.281], [8.028, 9.636, 2.423], [6.212, 1.284, 8.271], [3.991, 1.441, 5.521], [7.062, 5.05, 2.646], [6.474, 7.462, 0.242], [9.583, 7.1, 8.985], [6.928, 8.357, 7.683], [8.082, 5.064, 7.41], [4.896, 9.757, 1.774], [9.205, 2.602, 9.12], [0.931, 0.732, 5.797], [0.161, 8.876, 3.427], [7.941, 10.457, 10.26], [1.728, 3.433, 8.452], [5.727, 9.252, 4.808], [6.495, 3.797, 10.096], [0.902, 3.221, 1.109]], "O": [[9.826, 8.099, 5.034], [10.461, 4.988, 4.894], [2.945, 6.32, 1.164], [4.253, 10.16, 5.29], [8.033, 6.62, 10.145], [10.231, 2.961, 2.584], [7.111, 9.236, 6.033], [7.953, 4.025, 9.022], [9.732, 5.841, 7.591], [3.994, 3.64, 1.58], [5.577, 2.26, 9.754], [6.452, 4.901, 4.38], [6.267, 9.561, 3.091], [7.197, 9.093, 0.709], [5.537, 7.587, 8.757], [3.054, 5.129, 3.961], [7.988, 0.837, 1.462], [3.321, 9.118, 8.079], [8.797, 5.471, 2.577], [6.118, 9.958, 8.635], [1.799, 4.149, 6.73], [10.229, 2.147, 0.056], [1.573, 7.586, 3.439], [8.653, 8.593, 8.225], [10.054, 10.447, 6.833], [9.275, 8.305, 2.328], [1.47, 4.305, 10.099], [4.78, 2.943, 4.704], [0.586, 8.177, 8.186], [3.892, 0.206, 9.959], [4.879, 7.597, 4.811], [6.822, 3.641, 1.407], [9.677, 9.939, 10.148], [5.967, 6.262, 1.709], [2.163, 1.727, 1.078], [8.178, 3.655, 6.246], [0.23, 6.799, 10.431], [4.48, 5.39, 6.689], [5.77, 1.848, 6.615], [4.793, 8.436, 0.447], [3.343, 9.648, 2.675], [2.647, 1.89, 3.931], [0.597, 10.35, 1.964], [2.122, 7.066, 6.178], [5.146, 5.071, 9.84], [2.765, 6.48, 8.883], [8.942, 10.337, 3.976], [10.494, 2.938, 7.897], [10.45, 2.101, 5.157], [1.111, 0.224, 9.126], [7.365, 2.264, 3.783], [3.067, 2.381, 9.07], [7.999, 1.227, 8.88], [5.013, 1.159, 1.617], [0.975, 5.015, 2.125], [1.362, 10.042, 4.464], [6.983, 6.475, 6.886], [2.505, 1.191, 6.703]], "Zn": [[0.071, 6.685, 5.959], [9.297, 1.672, 3.602], [2.962, 8.704, 4.447], [9.293, 6.789, 1.22]]}}, "run_times": ["melt and quench on the learned potential PET-MAD-S 1.6 (with VASP's single points, to correct its pressure), 6 runs (96 to 101 atoms): 1,520 to 3,825 s each on 16 vCPUs (AMD EPYC, Intel Xeon).", "r²SCAN+rVV10 relaxation in VASP, 6 runs (96 to 101 atoms): 496 to 861 s each on 16 vCPUs (AMD EPYC, Intel Xeon).", "r²SCAN response to a field in VASP, 4 runs (96 to 101 atoms): 886 to 2,321 s each on 16 vCPUs (AMD EPYC, Intel Xeon).", "r²SCAN+rVV10 force constants in VASP, 4 runs (96 to 101 atoms): 1,002 to 1,422 s each on 16 vCPUs (AMD EPYC).", "r²SCAN+rVV10 elastic constants in VASP, 6 runs (96 to 101 atoms): 1,277 to 2,505 s each on 16 vCPUs (AMD EPYC, Intel Xeon).", "HSE06 levels in VASP, 4 runs (96 to 101 atoms): 248 to 418 s each on 16 vCPUs (AMD EPYC, Intel Xeon).", "r²SCAN optical spectrum in VASP, 4 runs (96 to 101 atoms): 1,178 to 2,036 s each on 16 vCPUs (AMD EPYC, Intel Xeon)."]}